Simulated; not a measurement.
{"formula": "CsYCd2Br8", "space_group": "C2/m", "property": "relaxed structure and formation energy", "method": {"name": "r²SCAN+rVV10", "program": "dft"}, "notes": ["The hull is built from a list of measured and predicted phases of these elements, in the same method. Most of those were relaxed by a learned potential and then loosely by DFT, which in a few left the potential's cell as it was.", "In our tests the cohesive energies of 22 transition metals missed by 0.4 eV per atom on average, and a compound carries its elements' errors in proportion.", "A label such as Br1 counts that element's sites, in the structure's order.", "Our list of phases has no other structure of this formula, so none was compared.", "The gap of a halide in r²SCAN+rVV10 is typically 25 to 35% too narrow, by our tests."], "structure": {"cell": {"a": 11.168, "b": 7.731, "c": 10.072, "beta": 101.6}, "sites": [["Cs", "2a", 0, 0, 0], ["Y", "2c", 0, 0, 0.5], ["Cd", "4i", 0.3871, 0, 0.7199], ["Br", "4i", 0.2445, 0, 0.479], ["Br", "4i", 0.3223, 0, 0.9449], ["Br", "8j", 0.0485, 0.247, 0.7066]], "relaxed_in": "r²SCAN+rVV10", "before_relaxation": {"source": "a calculated one from the Alexandria database", "space_group": "P-1", "cell": {"a": 7.027, "b": 7.064, "c": 10.597, "alpha": 85.18, "beta": 84.24, "gamma": 68.82}, "sites": [["Cs", "1a", 0, 0, 0], ["Y", "1b", 0, 0, 0.5], ["Cd", "2i", 0.3742, 0.3693, 0.2916], ["Br", "2i", 0.2143, 0.7314, 0.6932], ["Br", "2i", 0.2419, 0.2398, 0.5118], ["Br", "2i", 0.2684, 0.7792, 0.3027], ["Br", "2i", 0.3282, 0.2949, 0.0686]]}}, "values": {"formation_energy_eV_per_atom": -1.524, "energy_above_hull_meV_per_atom": 84, "cohesive_energy_eV_per_atom": 3.16, "band_gap_eV": 3.23, "gap_is_direct": true, "least_direct_gap_eV": 3.23, "density_g_per_cm3": 4.23, "volume_Å3_per_atom": 35.49, "magnetic_order": "none", "dimensions_of_bonding": 3, "is_polar": false, "nearest_neighbours_Å": {"Cd–Br": 2.51, "Y–Br": 2.78, "Cs–Br": 3.65}, "neighbours": {"Cs": "10 Br (4 at 3.65, 2 at 3.75 and 4 at 4.33 Å) [2 more Br at 5.04 Å]", "Y": "6 Br (2 at 2.78 and 4 at 2.80 Å) [YBr₆ octahedron, angles 86 to 94°]", "Cd": "4 Br (1 at 2.51, 1 at 2.62 and 2 at 2.68 Å) [CdBr₄ tetrahedron, angles 94 to 127°]", "Br1": "1 Cd at 2.62 Å and 1 Y at 2.78 Å", "Br2": "1 Cd at 2.51 Å and 3 Cs (1 at 3.75 and 2 at 4.33 Å)", "Br3": "1 Cd at 2.68 Å, 1 Y at 2.80 Å and 1 Cs at 3.65 Å"}, "lowest_mixture_of_other_formulas": [{"formula": "CdBr2", "space_group": "P6_3mc", "share_of_atoms": 0.5, "formation_energy_eV_per_atom": -1.048, "structure_is_from": "the Materials Project"}, {"formula": "Cs3Y2Br9", "space_group": "R-3c", "share_of_atoms": 0.292, "formation_energy_eV_per_atom": -2.172, "structure_is_from": "the Materials Project"}, {"formula": "CsY2Br7", "space_group": "Pnma", "share_of_atoms": 0.208, "formation_energy_eV_per_atom": -2.16, "structure_is_by_analogy": true}], "energy_above_that_mixture_meV_per_atom": 84}, "notes_on_the_results": {"notes": ["DFT reaches this structure both by itself and after a learned potential has taken the relaxation's first steps. No distortion of lower symmetry was looked for, except any that an order of spins or orbitals brings, so the crystal may be unstable against one.", "The crystal's relaxation began in space group P-1 with 12 atoms in the primitive cell, and ended within 0.03 Å of the higher symmetry of space group C2/m.", "Through its 6 Br, Y shares corners with 6 Cd. Through its 4 Br, Cd shares corners with 3 Y. That count leaves out Cs.", "The formation energy is relative to bcc Cs, hcp Y (ferromagnetic in r²SCAN+rVV10, unlike the real metal; the moments lower that metal by about 40 meV per Y atom), hcp Cd and solid Br₂.", "No moments survive from a start with parallel spins.", "The band gap is direct, at Γ."], "on_the_method": {"known_error": "On compounds with a large volume per atom in our tests, it missed measured formation enthalpies by 0.06 eV per atom and volumes by 1.7% on average. Its competing phases and elements may have used any of our builds. Put on one zero, their energies agreed within 0.13 meV per atom in nine of ten, but about one magnetic run in fifty ended in another state."}}, "run_times": {"relaxation_and_ground_state": ["The learned potential PET-MAD, first guess at the structure, which DFT may not use (12 atoms): 11 s on 4 vCPUs (AMD EPYC).", "r²SCAN+rVV10 single point, 2 runs (12 atoms, 24 k-points, spin-polarised): 8 s each on 16 vCPUs (Intel Xeon).", "r²SCAN+rVV10 relaxation, 4 runs (12 atoms): from 3 s (18 k-points, 2 steps) to 23 s (24 k-points, 9 steps) on 16 vCPUs, summing to 55 s.", "r²SCAN+rVV10 single point with band energies (12 atoms, 24 k-points, bands at 107 k-points): 12 s on 16 vCPUs (Intel Xeon).", "r²SCAN+rVV10 single point with band energies (12 atoms, 24 k-points, bands at 7 k-points): 17 s on 4 vCPUs (Intel Xeon).", "Together these used 24 vCPU-minutes."]}}